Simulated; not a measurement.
{"material": "amorphous Si₆₀B₂₉Sr₁₁ oxide", "family": "silicate glasses and oxynitrides", "design": {"base": "Si", "second": "B", "second_percent": 29, "third": "Sr", "third_percent": 11, "fourth": null, "fourth_percent": 0, "nitrogen": 0}, "nominal_atomic_percent": {"B": 10.56, "O": 63.57, "Si": 21.86, "Sr": 4.01}, "method": "One cell of this glass, which learned potentials quenched from the melt and DFT then relaxed. One cell's values scatter about the glass's. Springs kept the hot anions from pairing. So fast a quench leaves more disorder than a real glass has, and the composition may really crystallise or unmix. VASP then calculated the cells in r²SCAN+rVV10 at one k-point, without spin. A cell counts as relaxed if no force is over 0.15 eV/Å. A learned potential proposes how the ions follow a strain or a field, and directions in which it slides are pinned. That can leave one cell's modulus a fifth too high. The moduli are Voigt's averages, an upper bound. Neighbours are counted within 1.32 times the cation's usual distance to its three nearest anions, and their means are over the cations. The mean bond length averages each kind of bond's median. The formation energy is from the elements' crystals and molecules, whose runs had their own cutoff and k-meshes, with no correction. The electrons' responses are plain r²SCAN's. The spectrum is of independent electrons on a finer mesh, with the empty bands raised by HSE06's shift. Tauc's line is fitted where α is 30,000 to 200,000 per cm, and no gap is given where it ends well below the cells' lowest transitions. The index is at 633 nm, from ε∞ in a finite field, with that spectrum's dispersion.", "check_against_measurements": {"summary": "Against measurements on dense films and bulk glasses of oxides and oxynitrides, this method's mean error, and its root-mean-square error in a change, were: density 1% low and 5% (45 cases); Young's modulus 18% low and 21% (29 cases); index 1% high and 3% (34 cases); dielectric constant κ 3% low and 37% (76 cases); Tauc gap 13% low and 23% (31 cases, and 1 with no value). Over amorphous materials of all sorts, they were 1% high and 2% for 50 bond lengths, and 1% high and 13% for 53 coordination numbers. No formation energy or thermal conductivity was compared.", "properties": {"density": {"bar": "met", "least_change_taken_as_resolved": "12%"}, "Young's modulus": {"bar": "missed, with an error in a change of 21% (23% among films), against a bar of 11% and 64% for predicting no change", "least_change_taken_as_resolved": "26%"}, "refractive index": {"bar": "missed, with an error in a change of 4.1% among films, against a bar of 3.5% and 19% for predicting no change", "least_change_taken_as_resolved": "7%"}, "dielectric constant κ": {"bar": "missed, with an error in a change of 37% (45% among films), against a bar of 15% and 90% for predicting no change", "least_change_taken_as_resolved": "45%"}, "Tauc gap": {"bar": "missed, with an error in a change of 23%, against a bar of 9% and 39% for predicting no change", "least_change_taken_as_resolved": "26%"}, "mean bond length": {"bar": "missed, with an error in a change of 2.7% among films, against a bar of 2% and 22% for predicting no change", "least_change_taken_as_resolved": "4%"}, "mean coordination number": {"bar": "missed, with an error in a change of 13% (15% among films), against a bar of 10% and 69% for predicting no change", "least_change_taken_as_resolved": "17%"}}}, "atoms_in_the_cell": {"B": 10, "O": 63, "Si": 22, "Sr": 4}, "density_g_per_cm3": 2.639, "youngs_modulus_gpa": 61.906, "mean_coordination": 4.194, "mean_bond_length_angstrom": 1.792, "formation_energy_ev_per_atom": -2.919, "bulk_modulus_gpa": 43.392, "shear_modulus_gpa": 24.523, "failures": [], "structure_from_the_learned_potential": {"cubic_cell_side_angstrom": 11.0, "positions_angstrom": {"B": [[10.009, 4.84, 8.8], [10.725, 2.67, 3.468], [3.78, 5.547, 8.409], [4.176, 1.126, 6.77], [3.469, 7.537, 5.174], [8.476, 0.553, 0.84], [3.809, 10.408, 8.564], [3.742, 0.843, 2.436], [10.783, 7.354, 5.337], [10.436, 5.677, 3.288]], "O": [[9.349, 2.459, 3.569], [9.791, 0.261, 1.033], [3.206, 8.818, 4.618], [7.736, 0.93, 1.919], [7.492, 7.536, 4.083], [4.654, 7.016, 4.996], [9.003, 5.552, 3.411], [4.018, 4.672, 9.504], [0.097, 4.304, 3.524], [5.2, 3.583, 4.782], [6.491, 5.838, 2.46], [6.151, 4.599, 0.156], [4.67, 3.933, 2.238], [10.825, 6.166, 1.942], [8.483, 7.258, 1.462], [4.726, 6.66, 8.348], [0.019, 6.551, 4.293], [10.713, 8.763, 5.231], [7.945, 0.451, 10.584], [8.413, 9.909, 4.447], [7.26, 3.403, 2.243], [5.053, 2.392, 10.254], [10.73, 10.917, 3.654], [6.226, 8.695, 8.866], [2.39, 6.958, 5.845], [7.975, 10.385, 8.081], [6.965, 1.716, 4.28], [2.358, 2.424, 10.299], [10.56, 8.811, 8.375], [5.787, 9.631, 3.936], [3.089, 1.815, 6.465], [10.874, 8.328, 0.357], [10.853, 3.944, 9.264], [10.081, 8.652, 2.737], [10.561, 6.835, 6.582], [1.004, 10.908, 7.389], [0.588, 2.416, 4.689], [3.827, 1.089, 1.127], [4.403, 8.12, 2.291], [6.405, 4.029, 8.632], [1.289, 4.542, 6.176], [3.589, 10.588, 2.951], [1.138, 10.534, 1.493], [3.851, 4.931, 7.024], [7.274, 3.403, 6.326], [8.889, 4.514, 8.004], [2.307, 5.921, 8.38], [8.34, 7.671, 7.774], [2.498, 8.579, 0.584], [3.667, 9.059, 8.761], [3.739, 0.268, 9.612], [8.113, 1.972, 8.45], [0.338, 2.042, 2.32], [6.738, 8.875, 6.243], [10.133, 0.419, 9.037], [1.151, 10.114, 9.922], [3.084, 6.06, 1.124], [4.082, 10.827, 7.292], [5.488, 1.482, 6.465], [10.18, 6.212, 9.044], [4.781, 7.676, 10.792], [3.717, 1.813, 3.425], [2.706, 4.135, 4.046]], "Si": [[0.233, 10.258, 8.602], [9.936, 7.398, 7.971], [8.53, 0.541, 9.065], [1.16, 9.369, 0.338], [3.669, 1.571, 10.573], [10.992, 0.476, 2.099], [5.388, 3.924, 9.902], [4.805, 8.015, 9.237], [4.299, 9.208, 3.436], [4.064, 3.388, 3.617], [9.935, 9.542, 4.036], [1.243, 3.914, 4.676], [7.72, 3.419, 7.911], [7.072, 9.0, 4.657], [6.126, 4.44, 1.753], [7.333, 8.952, 7.753], [7.879, 6.554, 2.823], [3.659, 7.5, 0.974], [10.097, 7.564, 1.546], [2.384, 5.629, 6.765], [7.878, 2.135, 3.007], [6.212, 2.497, 5.469]], "Sr": [[6.08, 5.864, 6.303], [1.253, 2.299, 8.122], [1.631, 4.768, 10.892], [1.908, 10.994, 5.219]]}}, "structure_relaxed_by_dft": {"cubic_cell_side_angstrom": 10.947, "positions_angstrom": {"B": [[9.99, 4.83, 8.793], [10.684, 2.662, 3.43], [3.753, 5.497, 8.374], [4.149, 1.19, 6.796], [3.413, 7.536, 5.179], [8.409, 0.533, 0.829], [3.802, 10.325, 8.6], [3.726, 0.882, 2.461], [10.752, 7.303, 5.298], [10.394, 5.663, 3.246]], "O": [[9.314, 2.405, 3.524], [9.736, 0.288, 1.019], [3.162, 8.815, 4.613], [7.66, 0.88, 1.914], [7.426, 7.531, 4.027], [4.597, 7.004, 4.997], [8.96, 5.557, 3.393], [3.989, 4.601, 9.449], [0.086, 4.271, 3.486], [5.192, 3.604, 4.782], [6.431, 5.792, 2.456], [6.115, 4.544, 0.146], [4.642, 3.866, 2.238], [10.772, 6.146, 1.892], [8.41, 7.206, 1.406], [4.724, 6.59, 8.321], [0.068, 6.505, 4.251], [10.665, 8.711, 5.192], [7.88, 0.424, 10.518], [8.375, 9.892, 4.431], [7.242, 3.375, 2.218], [5.068, 2.325, 10.132], [10.705, 10.861, 3.607], [6.192, 8.663, 8.835], [2.332, 6.966, 5.859], [7.944, 10.339, 8.01], [6.917, 1.694, 4.263], [2.374, 2.325, 10.192], [10.504, 8.779, 8.289], [5.74, 9.63, 3.921], [3.075, 1.884, 6.445], [10.767, 8.333, 0.307], [10.816, 3.926, 9.28], [9.99, 8.605, 2.704], [10.492, 6.775, 6.535], [0.993, 10.885, 7.306], [0.596, 2.402, 4.669], [3.859, 1.216, 1.181], [4.362, 8.079, 2.296], [6.391, 4.025, 8.561], [1.236, 4.534, 6.17], [3.55, 10.553, 2.908], [1.15, 10.49, 1.43], [3.804, 4.906, 6.974], [7.292, 3.404, 6.271], [8.89, 4.508, 7.966], [2.28, 5.894, 8.375], [8.286, 7.615, 7.733], [2.438, 8.442, 0.583], [3.636, 8.961, 8.658], [3.819, 0.096, 9.752], [8.096, 1.972, 8.405], [0.381, 2.045, 2.284], [6.689, 8.83, 6.207], [10.096, 0.41, 9.006], [1.202, 10.035, 9.814], [3.139, 5.955, 1.136], [4.031, 10.869, 7.37], [5.471, 1.519, 6.482], [10.154, 6.205, 9.027], [4.759, 7.639, 10.751], [3.671, 1.807, 3.5], [2.687, 4.167, 4.05]], "Si": [[0.248, 10.213, 8.525], [9.886, 7.356, 7.924], [8.491, 0.533, 9.014], [1.156, 9.308, 0.293], [3.697, 1.512, 10.533], [0.012, 0.482, 2.054], [5.375, 3.871, 9.827], [4.783, 7.954, 9.193], [4.257, 9.184, 3.423], [4.034, 3.39, 3.641], [9.891, 9.501, 4.004], [1.221, 3.913, 4.665], [7.721, 3.42, 7.859], [7.028, 8.986, 4.626], [6.086, 4.394, 1.743], [7.292, 8.905, 7.712], [7.817, 6.53, 2.787], [3.646, 7.422, 0.985], [10.02, 7.536, 1.493], [2.335, 5.62, 6.758], [7.834, 2.094, 2.985], [6.199, 2.499, 5.453]], "Sr": [[6.046, 5.841, 6.272], [1.217, 2.313, 8.061], [1.652, 4.657, 10.888], [1.919, 0.073, 5.159]]}}, "run_times": ["melt and quench on the learned potential PET-MAD-S 1.6 (with VASP's single points, to correct its pressure), 6 runs (96 to 104 atoms): 6,778 to 15,540 s each on 4 vCPUs (AMD EPYC).", "r²SCAN+rVV10 relaxation in VASP, 6 runs (96 to 104 atoms): 250 to 1,579 s each on 16 vCPUs (AMD EPYC, Intel Xeon).", "r²SCAN response to a field in VASP, 4 runs (96 to 104 atoms): 761 to 1,957 s each on 16 vCPUs (AMD EPYC, Intel Xeon).", "r²SCAN response to a field in VASP (again, by damped steps, as the Born charges had missed their sum rule), 3 runs (96 to 99 atoms): 1,104 to 2,058 s each on 16 vCPUs (AMD EPYC, Intel Xeon).", "r²SCAN+rVV10 force constants in VASP, 4 runs (96 to 104 atoms): 449 to 622 s each on 16 vCPUs (AMD EPYC, Intel Xeon).", "r²SCAN+rVV10 elastic constants in VASP, 6 runs (96 to 104 atoms): 616 to 1,797 s each on 16 vCPUs (AMD EPYC, Intel Xeon).", "HSE06 levels in VASP, 4 runs (96 to 104 atoms): 88 to 284 s each on 16 vCPUs (AMD EPYC, Intel Xeon).", "r²SCAN optical spectrum in VASP, 4 runs (96 to 104 atoms): 448 to 864 s each on 16 vCPUs (AMD EPYC, Intel Xeon)."]}